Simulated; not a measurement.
{"formula": "La2Rh3PtSn4", "space_group": "P-4m2", "property": "relaxed structure and formation energy", "method": {"name": "r²SCAN", "program": "dft", "known_error": "On alloys and other crystals with few anions or none in our tests, it missed measured formation enthalpies by 0.05 eV per atom and volumes by 1.5% on average. Its competing phases and elements may have used any of our builds. Put on one zero, their energies agreed within 0.13 meV per atom in nine of ten, but about one magnetic run in fifty ended in another state."}, "notes": ["A learned potential took the relaxation's first steps, and DFT finished it. No distortion of lower symmetry was looked for, except any that an order of spins or orbitals brings, so the crystal may be unstable against one.", "The values with spin–orbit coupling rest on a further run, with no atom moved. All the others leave it out.", "The hull is built from a list of measured and predicted phases of these elements, in the same method. Most of those were relaxed by a learned potential and then loosely by DFT, which in a few left the potential's cell as it was.", "In our tests the cohesive energies of 22 transition metals missed by 0.4 eV per atom on average, and a compound carries its elements' errors in proportion.", "The states at the Fermi level are averaged over about 0.1 eV.", "A label such as Rh1 counts that element's sites, in the structure's order.", "The formation energy is relative to double hcp La, fcc Rh, fcc Pt and grey Sn.", "Our list of phases has no other structure of this formula, so none was compared.", "r²SCAN puts grey tin, the reference for Sn, about 0.1 eV per atom too far below white tin, the metal (against the real difference in Mehl et al., arXiv:2010.07168). So a metal's formation energy can be about 0.1 eV too high for each Sn atom, as our fit to measured intermetallics also finds, with a wide scatter. That changes its energy above the hull only where elemental Sn is a competing phase."], "caution": "Some of these results are doubtful; see the notes after them.", "structure": {"cell": {"a": 4.567, "c": 10.589}, "sites": [["La", "2g", 0, 0.5, 0.2479], ["Rh", "1a", 0, 0, 0], ["Rh", "2g", 0, 0.5, 0.6278], ["Pt", "1b", 0.5, 0.5, 0], ["Sn", "1c", 0.5, 0.5, 0.5], ["Sn", "1d", 0, 0, 0.5], ["Sn", "2g", 0, 0.5, 0.8707]], "relaxed_in": "r²SCAN", "before_relaxation": {"source": "a calculated one from the Alexandria database", "space_group": "P-4m2", "cell": {"a": 4.577, "c": 10.711}, "sites": [["La", "2g", 0, 0.5, 0.2499], ["Rh", "1a", 0, 0, 0], ["Rh", "2g", 0, 0.5, 0.6288], ["Pt", "1b", 0.5, 0.5, 0], ["Sn", "1c", 0.5, 0.5, 0.5], ["Sn", "1d", 0, 0, 0.5], ["Sn", "2g", 0, 0.5, 0.8702]]}}, "values": {"formation_energy_eV_per_atom": -0.835, "energy_above_hull_meV_per_atom": 32, "cohesive_energy_eV_per_atom": 5.13, "band_gap_eV": 0.0, "states_at_fermi_level_per_eV_per_atom": 0.73, "unenhanced_sommerfeld_coefficient_mJ_per_K2_per_mol_of_atoms": 1.73, "density_g_per_cm3": 9.45, "volume_Å3_per_atom": 22.09, "magnetic_order": "none", "formation_energy_with_spin_orbit_eV_per_atom": -0.828, "band_gap_with_spin_orbit_eV": 0.0, "states_at_fermi_level_with_spin_orbit_per_eV_per_atom": 0.74, "dimensions_of_bonding": 3, "is_polar": false, "nearest_neighbours_Å": {"Rh–Sn": 2.57, "Pt–Sn": 2.66, "La–Sn": 3.47}, "neighbours": {"La": "8 Sn (4 at 3.47 and 4 at 3.51 Å), 6 Rh (2 at 3.48 and 4 at 3.49 Å) and 2 Pt at 3.48 Å [1 more Sn at 3.99 Å]", "Rh1": "4 Sn at 2.66 Å, 4 Pt at 3.23 Å and 4 La at 3.48 Å", "Rh2": "5 Sn (1 at 2.57 and 4 at 2.65 Å) and 4 La at 3.49 Å", "Pt": "4 Sn at 2.66 Å, 4 Rh at 3.23 Å and 4 La at 3.48 Å", "Sn1 and Sn2": "4 Rh at 2.65 Å, 4 Sn at 3.23 Å and 4 La at 3.51 Å [distorted cuboctahedron]", "Sn3": "3 Rh (1 at 2.57 and 2 at 2.66 Å), 2 Pt at 2.66 Å and 4 La at 3.47 Å [1 more La at 3.99 Å]"}, "lowest_mixture_of_other_formulas": [{"formula": "LaRh2Sn2", "space_group": "P4/nmm", "share_of_atoms": 0.5, "formation_energy_eV_per_atom": -0.813, "structure_is_from": "OQMD"}, {"formula": "LaRhPtSn2", "space_group": "P4/nmm", "share_of_atoms": 0.5, "formation_energy_eV_per_atom": -0.92, "structure_is_from": "OQMD"}], "energy_above_that_mixture_meV_per_atom": 32}, "notes_on_the_results": {"notes": ["In a separate calculation of its elastic constants at 0 K, a strain lowered the structure's energy, so it came out mechanically unstable. These values are for it undistorted.", "No lower state came from starting with parallel or opposed spins."]}, "run_times": {"relaxation_and_ground_state": ["The learned potential PET-MAD, first guess at the structure, which DFT may not use (10 atoms): 13 s on 4 vCPUs (AMD EPYC).", "r²SCAN single point, 8 runs: from 18 s (10 atoms, 144 k-points, light settings) to 1.9 min (20 atoms, 72 k-points, spin-polarised, light settings) on 4 vCPUs (Intel Xeon), summing to 6.9 min.", "r²SCAN single point (20 atoms, 72 k-points, spin-polarised, light settings): 26 s on 16 vCPUs (AMD EPYC).", "r²SCAN relaxation (10 atoms, 192 k-points, 5 steps): 15 s on 16 vCPUs (AMD EPYC).", "r²SCAN single point with band energies (10 atoms, 196 k-points, bands at 121 k-points): 28 s on 16 vCPUs (Intel Xeon).", "r²SCAN single point with density of states (10 atoms, 147 k-points, 1,176-point k-mesh for the density of states): 15 s on 16 vCPUs (AMD EPYC).", "r²SCAN+SOC single point with density of states (10 atoms, 147 k-points, 1,176-point k-mesh for the density of states): 41 s on 16 vCPUs (AMD EPYC).", "Together these used 62 vCPU-minutes."]}}